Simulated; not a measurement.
{"formula": "Sc8Ni2Pt", "space_group": "C2/m", "property": "electric field gradients and quadrupole couplings", "method": {"name": "r²SCAN", "program": "our DFT code", "known_error": "These runs use our DFT code's usual PAW data, as the ground state did."}, "notes": ["The gradients are for atoms at rest. Vzz is the tensor's principal value of largest size. A coupling is the size of eQVzz/h, for the isotope's tabulated quadrupole moment Q (Stone, IAEA, INDC(NDS)-0833, 2021). A site's number counts its element's sites in the structure's order.", "Spin–orbit coupling is left out, which can move the gradients at and beside Pt. In our tests it moved some heavy elements' by next to nothing, and Bi's in Bi₂Se₃ by over half.", "We haven't compared a gradient at Pt with measurement, so the known error doesn't cover it.", "The gradients are those of the magnetic state, whose order, uneven filling of the orbitals or slight distortion can give a site a gradient or an asymmetry that the structure's symmetry forbids. Where it makes a site's atoms differ, the largest is given. An NQR line leaves out the hyperfine field of that order, which would split it."], "caution": "Some of these results are doubtful; see the notes after them.", "structure": {"cell": {"a": 15.783, "b": 4.68, "c": 6.268, "beta": 108.96}, "sites": [["Sc", "4i", 0.0974, 0, 0.4583], ["Sc", "4i", 0.1736, 0, 0.9762], ["Sc", "4i", 0.3036, 0, 0.6872], ["Sc", "4i", 0.4663, 0, 0.2152], ["Ni", "4i", 0.3177, 0, 0.3006], ["Pt", "2a", 0, 0, 0]], "relaxed_in": "r²SCAN", "starting_structure": "a guess, made by putting other elements into another crystal's structure, and relaxing or resizing it with learned potentials"}, "values": {"sites": {"Sc1": {"Vzz_1e21_V_per_m2": 3.36, "asymmetry": 0.51, "isotope": "45Sc", "quadrupole_coupling_size_MHz": 17.9, "highest_NQR_line_MHz": 3.73}, "Sc2": {"Vzz_1e21_V_per_m2": -2.11, "asymmetry": 0.08, "isotope": "45Sc", "quadrupole_coupling_size_MHz": 11.2, "highest_NQR_line_MHz": 2.41}, "Sc3": {"Vzz_1e21_V_per_m2": -1.72, "asymmetry": 0.46, "isotope": "45Sc", "quadrupole_coupling_size_MHz": 9.15, "highest_NQR_line_MHz": 1.92}, "Sc4": {"Vzz_1e21_V_per_m2": 2.41, "asymmetry": 0.43, "isotope": "45Sc", "quadrupole_coupling_size_MHz": 12.8, "highest_NQR_line_MHz": 2.69}, "Ni": {"Vzz_1e21_V_per_m2": -2.54, "asymmetry": 0.09, "isotope": "61Ni", "quadrupole_coupling_size_MHz": 9.94, "highest_NQR_line_MHz": 4.97}, "Pt": {"Vzz_1e21_V_per_m2": 8.8, "asymmetry": 0.81, "Vzz_axis": "at 37° to its shortest bond (to Sc)"}}}, "ground_state": {"method": "r²SCAN", "program": "our DFT code", "energy_above_hull_meV_per_atom": 2, "magnetic_order": "ferromagnetic", "kind_of_order_is_decided_in_this_method": false}, "notes_on_the_results": {"notes": ["By Löwdin's projections in our DFT code, Pt's d orbitals hold 8.96 electrons, and dxy + dx²−y² − (dxz + dyz)/2 − dz² is +0.01, with z along the axis of Vzz. These counts move charge from anions to cations, so they compare only between sites with like neighbours, and to about 0.03 electron. A positive imbalance makes Vzz more positive, but uneven p orbitals, which aren't counted, often outweigh it.", "The gradient at Pt is what is left of large parts that cancel.", "The gradient at Ni is less sure than the known error says. In our repeats of gradients over 0.3 × 10²¹ V/m² that passed our other checks, our DFT code's and VASP's sizes differed by over a quarter at 17 of 48 sites of Ni, against 4% of the sites of most other elements.", "At Sc1, Sc2, Sc3, Sc4 and Ni, a coarser mesh of k-points may change the gradient by up to a quarter, or by 0.04 × 10²¹ V/m² where it is small.", "Where the asymmetry is near 1, Vzz's sign and axis say little.", "The remaining notes are on the crystal's structure and ground state.", "The magnetic order is undecided, since the lowest states are too close to rank with confidence. DFT often gives a metal weak moments that the real one lacks, so this one's may not be real."]}, "run_times": {"this_property": ["Our DFT code, r²SCAN single point with electric field gradients (11 atoms, 960 k-points, spin-polarised): 5.3 min on 16 vCPUs (Intel Xeon).", "Our DFT code, r²SCAN single point with electric field gradients on a coarser k-mesh as a check (11 atoms, 432 k-points, spin-polarised): 52 s on 16 vCPUs (Intel Xeon).", "Our DFT code, r²SCAN single point (11 atoms, 432 k-points, spin-polarised): 75 s on 16 vCPUs (AMD EPYC).", "Together these used 2.0 vCPU-hours."]}}